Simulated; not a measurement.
{"formula": "InPuO4", "space_group": "Cmmm", "property": "electric field gradients and quadrupole couplings", "method": {"name": "r²SCAN+U (U = 1 eV on Pu)", "program": "dft", "known_error": "In our tests on 74 crystals, none a known magnet or with a U, 83 quadrupole couplings lay typically 10% from the measured ones, but small ones can be far off, and in four salts with nearly degenerate d orbitals Fe's Mössbauer splittings were mostly 1.6 to 3 times too large."}, "notes": ["The gradients are for atoms at rest. Vzz is the tensor's principal value of largest size. A coupling is the size of eQVzz/h, for the isotope's tabulated quadrupole moment Q (Stone, IAEA, INDC(NDS)-0833, 2021). A site's number counts its element's sites in the structure's order.", "Spin–orbit coupling is left out, which can move the gradients at and beside In and Pu. In our tests it moved some heavy elements' by next to nothing, and Bi's in Bi₂Se₃ by over half.", "The gradients are those of the magnetic state, whose order, uneven filling of the orbitals or slight distortion can give a site a gradient or an asymmetry that the structure's symmetry forbids. Where it makes a site's atoms differ, the largest is given. An NQR line leaves out the hyperfine field of that order, which would split it.", "The remaining notes are on the crystal's structure and ground state.", "r²SCAN+U can choose the wrong magnetic order, or give one to a crystal that really has none."], "caution": "Some of these results are doubtful; see the notes after them.", "values": {"sites": {"In": {"Vzz_1e21_V_per_m2": 7.9, "asymmetry": 0.29, "Vzz_axis": "along a", "isotope": "115In", "quadrupole_coupling_size_MHz": 147, "highest_NQR_line_MHz": 24.4}, "Pu": {"Vzz_1e21_V_per_m2": null}, "O1": {"Vzz_1e21_V_per_m2": -6.2, "asymmetry": 0.29, "isotope": "17O", "quadrupole_coupling_size_MHz": 3.84, "highest_NQR_line_MHz": 1.13}, "O2": {"Vzz_1e21_V_per_m2": -5.2, "asymmetry": 0.56, "isotope": "17O", "quadrupole_coupling_size_MHz": 3.22, "highest_NQR_line_MHz": 0.915}}}, "structure": {"cell": {"a": 6.84, "b": 6.922, "c": 3.472}, "sites": [["In", "2a", 0, 0, 0], ["Pu", "2c", 0.5, 0, 0.5], ["O", "4h", 0.1975, 0, 0.5], ["O", "4i", 0, 0.309, 0]], "relaxed_in": "r²SCAN+U (U = 1 eV on Pu)", "starting_structure": "a calculated one from the Alexandria database"}, "ground_state": {"method": "r²SCAN+U", "program": "dft", "energy_above_hull_meV_per_atom": 93, "magnetic_order": "antiferromagnetic"}, "notes_on_the_results": {"notes": ["In 10²¹ V/m², Vzz comes out as −52.8 (asymmetry 0.92) at Pu. That isn't given as a value, since the f shell may be partly filled, and this calculation can't be relied on for which of its orbitals are filled.", "By Löwdin's projections, In's p orbital along the axis of Vzz holds 0.33 electrons, and the two across it 0.39 each on average. These counts move charge from anions to cations, so they compare only between sites with like neighbours, and to about 0.03 electron. In our tests an imbalance of under 0.2 electron followed the gradient poorly.", "Where the asymmetry is near 1, Vzz's sign and axis say little.", "The remaining notes are on the crystal's structure and ground state.", "The ground state's moments on plutonium are the spins alone, without the orbital moments that spin–orbit coupling brings. The real moments on plutonium, and their order, may be quite different, or they may vanish.", "An order of the f orbitals strains the crystal by up to 0.7% and shifts atoms by up to 0.02 Å, which is averaged out in the structure that is given.", "The electrons with a U may settle in several states, and this is the lowest that a search found in this cell."]}, "run_times": {"this_property": ["r²SCAN+U single point with electric field gradients (12 atoms, 224 k-points, spin-polarised): 26 s on 16 vCPUs (Intel Xeon).", "r²SCAN+U single point (12 atoms, 224 k-points, spin-polarised): 30 s on 16 vCPUs (Intel Xeon).", "Together these used 15 vCPU-minutes."]}}